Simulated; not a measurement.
{"formula": "Tl2AgYBr6", "space_group": "P2_1/c", "property": "electric field gradients and quadrupole couplings", "method": {"name": "r²SCAN+rVV10", "program": "dft", "known_error": "In our tests on 74 crystals, 83 quadrupole couplings of various elements lay typically 10% from the measured ones, and within 25% four times in five, though small ones can be far off."}, "notes": ["The gradients are for atoms at rest. Vzz is the tensor's principal value of largest size. A coupling is the size of eQVzz/h, for the isotope's tabulated quadrupole moment Q (Stone, IAEA, INDC(NDS)-0833, 2021). A site's number counts its element's sites in the structure's order.", "Spin–orbit coupling is left out, which can move the gradients at and beside Tl. In our tests it moved some heavy elements' by next to nothing, and Bi's in Bi₂Se₃ by over half.", "We haven't compared a gradient at Tl with measurement, so the known error doesn't cover it.", "The remaining notes are on the crystal's structure and ground state.", "r²SCAN+rVV10 puts Cu's and Ag's filled d levels too high, so such a compound's gap is typically 1 to 2 eV too narrow, and can close."], "caution": "Some of these results are doubtful; see the notes after them.", "values": {"sites": {"Tl": {"Vzz_1e21_V_per_m2": -3.8, "asymmetry": 0.16}, "Ag": {"Vzz_1e21_V_per_m2": 1.37, "asymmetry": 0.72}, "Y": {"Vzz_1e21_V_per_m2": -0.82, "asymmetry": 0.92}, "Br1": {"Vzz_1e21_V_per_m2": 10.1, "asymmetry": 0.06, "Vzz_axis": "at 23° to its shortest bond (to Y)", "isotope": "79Br", "quadrupole_coupling_size_MHz": 75.2, "highest_NQR_line_MHz": 37.6}, "Br2": {"Vzz_1e21_V_per_m2": 11.4, "asymmetry": 0.08, "Vzz_axis": "towards a neighbouring Y", "isotope": "79Br", "quadrupole_coupling_size_MHz": 85.4, "highest_NQR_line_MHz": 42.7}, "Br3": {"Vzz_1e21_V_per_m2": 10.4, "asymmetry": 0.73, "Vzz_axis": "at 18° to its shortest bond (to Y)", "isotope": "79Br", "quadrupole_coupling_size_MHz": 77.4, "highest_NQR_line_MHz": 42.0}}}, "structure": {"cell": {"a": 7.319, "b": 7.947, "c": 12.889, "beta": 123.18}, "sites": [["Tl", "4e", 0.2122, 0.0889, 0.748], ["Ag", "2a", 0, 0, 0], ["Y", "2d", 0.5, 0, 0.5], ["Br", "4e", 0.1384, 0.1853, 0.454], ["Br", "4e", 0.2766, 0.6964, 0.455], ["Br", "4e", 0.3532, 0.0154, 0.2501]], "relaxed_in": "r²SCAN+rVV10", "starting_structure": "a calculated one from the Alexandria database"}, "ground_state": {"method": "r²SCAN+rVV10", "program": "dft", "energy_above_hull_meV_per_atom": 21, "magnetic_order": "none"}, "notes_on_the_results": {"notes": ["By Löwdin's projections, Br1's p orbital along the axis of Vzz holds 1.77 electrons, and the two across it 1.82 each on average; Br2's p orbital along the axis of Vzz holds 1.76 electrons, and the two across it 1.84 each on average; Br3's p orbital along the axis of Vzz holds 1.77 electrons, and the two across it 1.82 each on average. These counts move charge from anions to cations, so they compare only between sites with like neighbours, and to about 0.03 electron. In our tests an imbalance of under 0.2 electron followed the gradient poorly.", "Where the asymmetry is near 1, Vzz's sign and axis say little."]}, "run_times": {"this_property": ["r²SCAN+rVV10 single point with electric field gradients (20 atoms, 72 k-points): 21 s on 16 vCPUs (Intel Xeon).", "r²SCAN+rVV10 single point (20 atoms, 72 k-points): 30 s on 16 vCPUs (Intel Xeon).", "Together these used 14 vCPU-minutes."]}}